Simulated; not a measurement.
{"conductor": "Rh (fcc)", "boundary": "Σ3 (111)[1-10] symmetric tilt boundary (the coherent twin)", "disorientation_deg": 60.0, "guest": "Zn", "series": ["The resistance that guests add to the Σ3 (111)[1-10] symmetric tilt boundary of Rh (fcc)", "The resistance that Zn adds to conductors' grain boundaries"], "method": "Landauer transmission at zero bias between two semi-infinite perfect crystals, from plane-wave PAW DFT in our DFT code, in r²SCAN, PBEsol and LAK (the meta-GGA of Lebeda, Aschebrock and Kümmel), all on one structure. The junction's potential comes from a slab of 69 atoms, with about 15 Å or more of each crystal, k-points that span 38 Å or more, a Gaussian smearing of 0.1 eV and no search for lower electronic states. Each crystal's potential comes from a bulk run of its own. The plane waves fade out smoothly around 450 eV in r²SCAN, 360 eV in PBEsol and 570 eV in LAK. The conductance per area, G, is averaged over the electrons' energies at 300 K, with the atoms at rest, and is summed over 894 inequivalent k-points in r²SCAN, which the program refined. With G₁ and G₂ the perfect crystals' ballistic conductances, the specific resistance is 1/G − (1/G₁ + 1/G₂)/2, a formula that takes the arriving electrons' directions to be randomised. 1 fΩ m² is 10⁻¹⁵ Ω m². Those sizes and methods are of the cell with 5.33 guests per nm². The clean boundary has the same cutoffs, in its own repeat.", "structure_found_by": "The clean boundary is flat, ordered and at 0 K. 3,485 trials on interatomic potentials, ranked by the learned potential PET-MAD, proposed its forms. r²SCAN relaxed the best in a periodic bicrystal, whose boundaries are about 13 Å apart, and this is the lowest that ended soundly, or the simplest that ties with it. It was then set between two perfect crystals at r²SCAN's lattice, which were held at the offset of that bicrystal's grains, and r²SCAN relaxed the 20 Å between them again, in a slab with about 7 Å or more of each. At 1.33 guests per nm², a learned potential proposed the guest's sites, r²SCAN relaxed 2 of them, and the lowest sound one was taken. Each denser cell starts from that site in a smaller repeat, with no new search, so it needn't be the lowest form at its coverage, and whether it would form wasn't calculated. Every cell was relaxed as a bicrystal with guests at one of its two boundaries, whose grains could part and slide, and then between perfect crystals as the clean one was. The guests are an ordered array, and not a random one. The dilute guest had no moment over 0.1 μB, so no cell has spin.", "tests": "On 15 ordered grain boundaries in 11 conductors, 25 Å of each crystal in the slab changed the resistance by at most 0.5%. Relaxing a region about 10 Å thicker around each of those boundaries changed its resistance by at most 2%. As a second code, SIESTA with TBtrans repeated 200 of our smaller ordered boundaries in PBEsol, on the same structures and by the same formula. Of those, 95 had a guest, and 183 were drawn at random. It gave no result on 2 more. Our DFT code's whole resistance differed from SIESTA's by a median 1.3%, and by at most 20%. In seven null tests, in which the guest was the host's own atom in a shaken supercell, the resistance came within 1.5% of the clean boundary's, and our margin for a real change is twice that. Without the refined run, what the guests add in the main method moved by a median 0.2% of the clean boundary's resistance, and by at most 3%, in 51 cells of 19 cases. A null test at copper's coherent twin was then 3.6% off, so without that run the margin is 7% at a boundary that reflects under a tenth.", "lab_check": "We found no usable measurement of what a known amount of an impurity adds to a boundary's resistance. On elemental metals' clean boundaries this method missed its lab check, as in earlier studies, since real polycrystals resisted up to several times as much.", "the_dilute_site": {"about": "In r²SCAN, PBEsol and RPBE, on r²SCAN's structures, scaled to each method's lattice, at a fixed length and at 0 K. A negative energy favours the boundary over the guest's lowest site in the bulk. In 20 tests, twice the area moved such an energy by about 0.04 eV on average (3 to 6% of the mean size), and by 0.2 eV at most. The lab check above isn't of these energies.", "sort": "in place of Rh", "distance_from_the_boundary's_plane_A": 0.0, "segregation_energy_eV": {"r²SCAN": -0.1, "PBEsol": -0.11, "RPBE": -0.09}}, "by_coverage": [{"guests_per_nm2": 1.33, "guests'_spacing_along_their_rows_and_between_those_A": [9.3, 8.1], "doubts": ["Some of these results are doubtful; see the notes after them."], "results": {"r²SCAN": {"specific_resistance_fOhm_m2": 0.149, "conductance_per_fOhm_m2": 1.665, "perfect_crystal's_ballistic_conductance_per_fOhm_m2": 2.21, "percent_of_channels_reflected": 24.8, "program's_estimate_of_the_k_sum's_error_in_the_conductance_percent": 0.6}, "PBEsol": {"specific_resistance_fOhm_m2": 0.153, "conductance_per_fOhm_m2": 1.645, "perfect_crystal's_ballistic_conductance_per_fOhm_m2": 2.2, "percent_of_channels_reflected": 25.2, "program's_estimate_of_the_k_sum's_error_in_the_conductance_percent": 0.6}, "LAK": {"specific_resistance_fOhm_m2": 0.142, "conductance_per_fOhm_m2": 1.7, "perfect_crystal's_ballistic_conductance_per_fOhm_m2": 2.24, "percent_of_channels_reflected": 24.1, "program's_estimate_of_the_k_sum's_error_in_the_conductance_percent": 0.7}}, "clean_boundary's_specific_resistance_fOhm_m2": {"r²SCAN": 0.0737, "PBEsol": 0.0779, "LAK": 0.0672}, "added_resistance_fOhm_m2": {"r²SCAN": 0.0751, "PBEsol": 0.0751, "LAK": 0.0744}, "added_as_percent_of_the_clean": {"r²SCAN": 102, "PBEsol": 96, "LAK": 111}, "agreement": "All 3 methods with a value have it raise the resistance, by 96% to 111%.", "in_r²SCAN": {"guest's_neighbours_within_1.25_times_its_shortest_bonds_A": {"Rh": [2.69, 2.69, 2.69, 2.69, 2.69, 2.69, 2.69, 2.69, 2.69, 2.69, 2.69, 2.69]}, "widening_over_the_clean_boundary_A": 0.0, "grains'_slide_from_the_start_A": 0.0, "largest_change_in_a_distance_under_3.5_A_from_the_start_A": 0.0, "guest's_Bader_charge_e": 0.51}, "notes_on_the_results": {"doubts": ["In r²SCAN and PBEsol and LAK this cell or the clean one lacks the second, refined self-consistent run, so their difference is less sure."]}}, {"guests_per_nm2": 3.2, "guests'_spacing_along_their_rows_and_between_those_A": [4.7, 6.7], "doubts": ["Some of these results are doubtful; see the notes after them."], "results": {"r²SCAN": {"specific_resistance_fOhm_m2": 0.257, "conductance_per_fOhm_m2": 1.411, "perfect_crystal's_ballistic_conductance_per_fOhm_m2": 2.21, "percent_of_channels_reflected": 36.2, "program's_estimate_of_the_k_sum's_error_in_the_conductance_percent": 0.7}, "PBEsol": {"specific_resistance_fOhm_m2": 0.262, "conductance_per_fOhm_m2": 1.396, "perfect_crystal's_ballistic_conductance_per_fOhm_m2": 2.2, "percent_of_channels_reflected": 36.6, "program's_estimate_of_the_k_sum's_error_in_the_conductance_percent": 0.7}, "LAK": {"specific_resistance_fOhm_m2": 0.252, "conductance_per_fOhm_m2": 1.43, "perfect_crystal's_ballistic_conductance_per_fOhm_m2": 2.24, "percent_of_channels_reflected": 36.1, "program's_estimate_of_the_k_sum's_error_in_the_conductance_percent": 0.7}}, "clean_boundary's_specific_resistance_fOhm_m2": {"r²SCAN": 0.0737, "PBEsol": 0.0779, "LAK": 0.0672}, "added_resistance_fOhm_m2": {"r²SCAN": 0.183, "PBEsol": 0.184, "LAK": 0.185}, "added_as_percent_of_the_clean": {"r²SCAN": 249, "PBEsol": 236, "LAK": 275}, "agreement": "All 3 methods with a value have it raise the resistance, by 236% to 275%.", "in_r²SCAN": {"guest's_neighbours_within_1.25_times_its_shortest_bonds_A": {"Rh": [2.68, 2.68, 2.68, 2.68, 2.68, 2.68, 2.69, 2.69, 2.7, 2.7, 2.7, 2.7]}, "widening_over_the_clean_boundary_A": 0.0, "grains'_slide_from_the_start_A": 0.0, "largest_change_in_a_distance_under_3.5_A_from_the_start_A": 0.04, "guest's_Bader_charge_e": 0.5}, "notes_on_the_results": {"doubts": ["In r²SCAN and PBEsol and LAK this cell or the clean one lacks the second, refined self-consistent run, so their difference is less sure."]}}, {"guests_per_nm2": 5.33, "guests'_spacing_along_their_rows_and_between_those_A": [4.7, 4.0], "doubts": ["Some of these results are doubtful; see the notes after them."], "results": {"r²SCAN": {"specific_resistance_fOhm_m2": 0.394, "conductance_per_fOhm_m2": 1.183, "perfect_crystal's_ballistic_conductance_per_fOhm_m2": 2.22, "percent_of_channels_reflected": 46.7, "program's_estimate_of_the_k_sum's_error_in_the_conductance_percent": 0.9}, "PBEsol": {"specific_resistance_fOhm_m2": 0.407, "conductance_per_fOhm_m2": 1.161, "perfect_crystal's_ballistic_conductance_per_fOhm_m2": 2.2, "percent_of_channels_reflected": 47.3, "program's_estimate_of_the_k_sum's_error_in_the_conductance_percent": 0.9}, "LAK": {"specific_resistance_fOhm_m2": 0.382, "conductance_per_fOhm_m2": 1.206, "perfect_crystal's_ballistic_conductance_per_fOhm_m2": 2.23, "percent_of_channels_reflected": 46.0, "program's_estimate_of_the_k_sum's_error_in_the_conductance_percent": 0.9}}, "clean_boundary's_specific_resistance_fOhm_m2": {"r²SCAN": 0.0737, "PBEsol": 0.0779, "LAK": 0.0672}, "added_resistance_fOhm_m2": {"r²SCAN": 0.321, "PBEsol": 0.329, "LAK": 0.314}, "added_as_percent_of_the_clean": {"r²SCAN": 435, "PBEsol": 423, "LAK": 468}, "agreement": "All 3 methods with a value have it raise the resistance, by 423% to 468%.", "in_r²SCAN": {"guest's_neighbours_within_1.25_times_its_shortest_bonds_A": {"Rh": [2.68, 2.68, 2.68, 2.68, 2.68, 2.68, 2.69, 2.69, 2.69, 2.69, 2.69, 2.69]}, "widening_over_the_clean_boundary_A": -0.01, "grains'_slide_from_the_start_A": 0.0, "largest_change_in_a_distance_under_3.5_A_from_the_start_A": 0.06, "guest's_Bader_charge_e": 0.49}, "notes_on_the_results": {"doubts": ["In r²SCAN and PBEsol and LAK this cell or the clean one lacks the second, refined self-consistent run, so their difference is less sure."]}}], "the_boundary": {"about": "In r²SCAN, for the clean boundary in the periodic bicrystal. A bond joins atoms within 3.24 Å. An atom is disturbed if its neighbours lie, as a root mean square, over a tenth of the shortest bond from their places in either grain. So small an energy is sensitive to the k-points. ", "lattice_constants_A": [3.801, 3.801, 3.801], "energy_J_m2": 0.133, "excess_volume_A3_per_A2": 0.0, "repeat's_area_A2": 6.3, "the_boundary's_plane_is": "a mirror", "disturbed_atoms_per_nm2": 16.0, "net_bonds_missing_per_nm2": 0.0, "shortest_distances_A": {"bicrystal": {"Rh–Rh": 2.68}, "bulk": {"Rh–Rh": 2.69}}}, "structure_at_5.33_guests_per_nm2": {"guest's_place_among_the_atoms_between_counted_from_0": 13, "repeat_in_the_plane_A": [[4.0312, 2.3274, 0.0], [-4.0312, 2.3274, 0.0]], "lower_crystal": {"fills_the_heights_below_A": 3.291, "vectors_A": [[1.3437, -2.3274, 0.0], [2.6874, 0.0, 0.0], [1.3437, -0.7758, 2.1943]], "atoms_A": [["Rh", 2.015, 1.168, 6.583]]}, "atoms_between_A": [["Rh", 0.672, 1.947, 4.394], ["Rh", 3.362, 1.943, 4.394], ["Rh", -2.017, 1.943, 4.394], ["Rh", 2.016, 1.169, 6.578], ["Rh", -0.671, 1.169, 6.577], ["Rh", 0.673, 3.497, 6.611], ["Rh", -0.673, 2.72, 8.775], ["Rh", 0.672, 0.395, 8.775], ["Rh", 2.017, 2.72, 8.775], ["Rh", -2.015, 1.946, 10.972], ["Rh", 3.359, 1.946, 10.972], ["Rh", 0.672, 1.945, 10.972], ["Rh", -0.671, 1.17, 13.157], ["Zn", 0.673, 3.497, 13.157], ["Rh", 2.016, 1.17, 13.158], ["Rh", -2.015, 1.946, 15.343], ["Rh", 3.36, 1.946, 15.343], ["Rh", 0.673, 1.946, 15.343], ["Rh", -0.673, 2.721, 17.539], ["Rh", 0.672, 0.396, 17.539], ["Rh", 2.017, 2.72, 17.539], ["Rh", 0.672, 3.497, 19.704], ["Rh", -0.672, 1.169, 19.737], ["Rh", 2.016, 1.169, 19.738], ["Rh", 0.672, 1.947, 21.921], ["Rh", -2.018, 1.944, 21.921], ["Rh", 3.361, 1.944, 21.921]], "upper_crystal": {"fills_the_heights_above_A": 23.024, "vectors_A": [[-1.3437, 2.3274, 0.0], [-2.6874, 0.0, 0.0], [-1.3437, 0.7758, 2.1943]], "atoms_A": [["Rh", 2.015, 1.168, 19.732]]}}, "run_times": ["r²SCAN relaxation between two leads, in our DFT code, 2 runs (15 to 45 atoms): 10 to 86 s each on 16 vCPUs (AMD EPYC).", "r²SCAN relaxation of a bicrystal and its third vector, in our DFT code, 2 runs (144 atoms): 47 to 149 s each on 32 vCPUs (AMD EPYC 9755).", "r²SCAN relaxation between two leads, in our DFT code, 2 runs (75 to 180 atoms): 68 to 464 s each on 32 vCPUs (AMD EPYC, AMD EPYC 9755).", "r²SCAN transmission in our DFT code, in which at least one calculation stopped for want of memory (276 atoms): 696 s on 32 vCPUs (AMD EPYC).", "r²SCAN transmission in our DFT code (276 atoms): 512 s on one H100.", "PBEsol transmission in our DFT code, 2 runs (115 to 276 atoms): 1,647 to 7,600 s each on 32 vCPUs (AMD EPYC, AMD EPYC 9755).", "LAK transmission in our DFT code, in which at least one calculation stopped for want of memory: 881 s on 32 vCPUs (Intel Xeon).", "LAK transmission in our DFT code (276 atoms): 679 s on one H100.", "r²SCAN transmission in our DFT code, 2 runs (23 to 69 atoms): 173 to 778 s each on 16 vCPUs (AMD EPYC, AMD EPYC 9755).", "PBEsol transmission in our DFT code, 2 runs (23 to 69 atoms): 87 to 773 s each on 16 vCPUs (AMD EPYC).", "LAK transmission in our DFT code, 2 runs (23 to 69 atoms): 253 to 1,055 s each on 16 vCPUs (AMD EPYC, Intel Xeon 6975P-C).", "r²SCAN relaxation of a bicrystal and its third vector, in our DFT code, 4 runs (36 to 60 atoms): 12 to 96 s each on 16 vCPUs (Intel Xeon, Intel Xeon 6975P-C).", "r²SCAN transmission in our DFT code (115 atoms): 1,198 s on 32 vCPUs (AMD EPYC).", "LAK transmission in our DFT code (115 atoms): 2,288 s on 32 vCPUs (Intel Xeon Platinum 8488C)."]}